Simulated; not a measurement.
{"formula": "Na3RuBr7", "space_group": "Cm", "property": "Bader charges", "method": {"name": "r²SCAN+rVV10, with Bader's analysis of the density", "program": "our DFT code", "known_error": "In our tests on over 100 crystals, our DFT code's and VASP's mean charges of an element differed by 0.01 e in the median, and by about 0.3 e at most, in perchlorates, where our DFT code's match a calculation with all the electrons."}, "notes": ["Sites are numbered by element in the order of the structure's list, and are given only where an element's atoms differ by 0.05 e or more.", "A Bader charge is not an oxidation state: in a salt it's usually smaller, and in an alloy it also counts how the atoms share the space.", "Our own script averages the atoms' charges, and gives any maximum of the density on a bond between two like atoms of a non-metal or metalloid to those atoms.", "The remaining notes are on the crystal's structure and ground state.", "Without a U, the gap in r²SCAN+rVV10 of a compound with moments on an open d shell can be several times too narrow.", "r²SCAN+rVV10 can choose the wrong magnetic order, or give one to a crystal that really has none."], "caution": "The crystal's structure or ground state is in some doubt; see the notes after the results.", "values": {"mean_charges_e": {"Na": 0.88, "Ru": 1.11, "Br": -0.53}, "charges_of_unlike_sites_e": {"Br1": -0.81, "Br2": -0.49, "Br3": -0.55, "Br4": -0.49, "Br5": -0.45}, "mean_basin_volumes_Å3": {"Na": 10.0, "Ru": 14.1, "Br": 38.8}}, "structure": {"cell": {"a": 11.297, "b": 8.773, "c": 7.05, "beta": 94.24}, "sites": [["Na", "2a", 0, 0, 0], ["Na", "4b", 0.1708, 0.2741, 0.4686], ["Ru", "2a", 0.6631, 0, 0.969], ["Br", "2a", 0.0635, 0, 0.3889], ["Br", "2a", 0.5308, 0, 0.2392], ["Br", "2a", 0.8004, 0, 0.6973], ["Br", "4b", 0.035, 0.302, 0.801], ["Br", "4b", 0.2894, 0.2971, 0.1206]], "relaxed_in": "r²SCAN+rVV10", "starting_structure": "a calculated one from the Alexandria database"}, "ground_state": {"method": "r²SCAN+rVV10", "program": "our DFT code", "energy_above_hull_meV_per_atom": 76, "magnetic_order": "antiferromagnetic", "kind_of_order_is_decided_in_this_method": false}, "notes_on_the_results": {"notes": ["The basins leave out 9% of the cell, where the density is under 0.001 electrons per bohr³.", "The remaining notes are on the crystal's structure and ground state.", "The magnetic order is undecided, since the lowest states are too close to rank with confidence. The spins lie 7.0 Å or more apart and hardly couple, so they would be paramagnetic at all but the lowest temperatures.", "The gap depends on the order: in r²SCAN+rVV10 and on the same k-points, another state, with a net moment of 2.0 μB per formula unit, has a gap that is 0.12 eV narrower.", "The ground state leaves out spin–orbit coupling, which is strong on Ru, and can change or remove the moments, and with them the order and any gap."]}, "run_times": {"this_property": ["Our DFT code, r²SCAN+rVV10 single point with Bader charges (22 atoms, 60 k-points, spin-polarised): 1.8 min on 16 vCPUs (Intel Xeon)."]}}